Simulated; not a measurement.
{"formula": "Ra2GdNpO6", "space_group": "Fm-3m", "property": "electric field gradients and quadrupole couplings", "method": {"name": "r²SCAN+U (U = 1 eV on Np)", "program": "dft", "known_error": "In our tests on 74 crystals, none a known magnet or with a U, 83 quadrupole couplings lay typically 10% from the measured ones, but small ones can be far off, and in four salts with nearly degenerate d orbitals Fe's Mössbauer splittings were mostly 1.6 to 3 times too large."}, "notes": ["The gradients are for atoms at rest. Vzz is the tensor's principal value of largest size. A coupling is the size of eQVzz/h, for the isotope's tabulated quadrupole moment Q (Stone, IAEA, INDC(NDS)-0833, 2021).", "Spin–orbit coupling is left out, which can move the gradients at and beside Gd and Np. In our tests it moved some heavy elements' by next to nothing, and Bi's in Bi₂Se₃ by over half.", "The gradient at Gd is less sure than the known error says: in our tests on three metals, Gd's was 0.4 to 1.6 times the measured one.", "We haven't compared a gradient at Ra with measurement, so the known error doesn't cover it.", "The gradients are those of the magnetic state, whose order, uneven filling of the orbitals or slight distortion can give a site a gradient or an asymmetry that the structure's symmetry forbids. Where it makes a site's atoms differ, the largest is given. An NQR line leaves out the hyperfine field of that order, which would split it.", "The remaining notes are on the crystal's structure and ground state.", "Nearly all the compounds of Ra from which the hull is built are copies of like elements' compounds, so a missing competing phase is likelier than usual.", "The ground state's moments on neptunium are the spins alone, without the orbital moments that spin–orbit coupling brings. The real moments on neptunium, and their order, may be quite different, or they may vanish.", "With spin–orbit coupling a gap in r²SCAN+U is usually too narrow, so it needn't be nearer the real one than the gap without.", "r²SCAN+U can choose the wrong magnetic order, or give one to a crystal that really has none."], "caution": "Some of these results are doubtful; see the notes after them.", "structure": {"cell": {"a": 8.851}, "sites": [["Ra", "8c", 0.25, 0.25, 0.25], ["Gd", "4a", 0, 0, 0], ["Np", "4b", 0.5, 0.5, 0.5], ["O", "24e", 0.2576, 0, 0]], "relaxed_in": "r²SCAN+U (U = 1 eV on Np)", "starting_structure": "a guess, made by putting other elements into another crystal's structure, with its cell estimated from like compounds, by learned potentials and a fit to DFT's volumes"}, "values": {"sites": {"Ra": {"Vzz_1e21_V_per_m2": 0.94, "asymmetry": 0.0}, "Gd": {"Vzz_1e21_V_per_m2": 1.27, "asymmetry": 0.0, "isotope": "155Gd", "quadrupole_coupling_size_MHz": 38.9, "highest_NQR_line_MHz": 19.4}, "Np": {"Vzz_1e21_V_per_m2": null}, "O": {"Vzz_1e21_V_per_m2": 0.72, "asymmetry": 0.8, "Vzz_axis": "at 79° to its shortest bond (to Np)", "isotope": "17O", "quadrupole_coupling_size_MHz": 0.444, "highest_NQR_line_MHz": 0.121}}}, "ground_state": {"method": "r²SCAN+U", "program": "dft", "energy_above_hull_meV_per_atom": 0, "magnetic_order": "ferromagnetic", "kind_of_order_is_decided_in_this_method": false}, "notes_on_the_results": {"notes": ["In 10²¹ V/m², Vzz comes out as +7.05 (asymmetry 0.00) at Np. That isn't given as a value, since the f shell may be partly filled, and this calculation can't be relied on for which of its orbitals are filled.", "By Löwdin's projections, O's p orbital along the axis of Vzz holds 1.64 electrons, and the two across it 1.62 each on average. These counts move charge from anions to cations, so they compare only between sites with like neighbours, and to about 0.03 electron. In our tests an imbalance of under 0.2 electron followed the gradient poorly.", "Where the asymmetry is near 1, Vzz's sign and axis say little.", "The remaining notes are on the crystal's structure and ground state.", "The magnetic order is undecided, since the lowest states are too close to rank with confidence.", "The gap depends on the order: in r²SCAN+U and on the same k-points, another state, with opposed spins and no net moment, has a gap that is 0.21 eV wider.", "An order of the f orbitals strains the crystal by up to 0.3% and shifts atoms by up to 0.01 Å, which is averaged out in the structure that is given.", "The electrons with a U may settle in several states, and this is the lowest that a search found in this cell."]}, "run_times": {"this_property": ["r²SCAN+U single point with electric field gradients (10 atoms, 6×6×6 k-mesh, spin-polarised): 54 s on 4 vCPUs (Intel Xeon).", "r²SCAN+U single point (10 atoms, 6×6×6 k-mesh, spin-polarised): 75 s on 4 vCPUs (Intel Xeon).", "Together these used 8.6 vCPU-minutes."]}}